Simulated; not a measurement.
{"formula": "Y4SiTe3", "space_group": "P2/c", "property": "relaxed structure and formation energy", "method": {"name": "r²SCAN+rVV10", "program": "dft"}, "notes": ["A learned potential took the relaxation's first steps, and DFT finished it. No distortion of lower symmetry was looked for, except any that an order of spins or orbitals brings, so the crystal may be unstable against one.", "The values with spin–orbit coupling rest on a further run, with no atom moved. All the others leave it out.", "The hull is built from a list of measured and predicted phases of these elements, in the same method. Most of those were relaxed by a learned potential and then loosely by DFT, which in a few left the potential's cell as it was.", "In our tests the cohesive energies of 22 transition metals missed by 0.4 eV per atom on average, and a compound carries its elements' errors in proportion.", "The states at the Fermi level are averaged over about 0.1 eV.", "A label such as Y1 counts that element's sites, in the structure's order.", "The formation energy is relative to hcp Y (ferromagnetic in r²SCAN+rVV10, unlike the real metal; the moments lower that metal by about 40 meV per Y atom), diamond Si and trigonal Te."], "structure": {"cell": {"a": 7.512, "b": 8.618, "c": 7.384, "beta": 109.3}, "sites": [["Y", "4g", 0.2211, 0.1121, 0.0006], ["Y", "4g", 0.2322, 0.3498, 0.4795], ["Si", "2e", 0, 0.121, 0.25], ["Te", "2e", 0, 0.6202, 0.25], ["Te", "2f", 0.5, 0.3807, 0.25], ["Te", "2f", 0.5, 0.8765, 0.25]], "relaxed_in": "r²SCAN+rVV10", "before_relaxation": {"source": "a guess, made by putting other elements into another crystal's structure, and relaxing or resizing it with learned potentials", "space_group": "P2/c", "cell": {"a": 7.548, "b": 8.678, "c": 7.422, "beta": 109.34}, "sites": [["Y", "4g", 0.2227, 0.1115, 0.0031], ["Y", "4g", 0.2284, 0.3501, 0.4758], ["Si", "2e", 0, 0.1202, 0.25], ["Te", "2e", 0, 0.6218, 0.25], ["Te", "2f", 0.5, 0.3832, 0.25], ["Te", "2f", 0.5, 0.8729, 0.25]]}}, "values": {"formation_energy_eV_per_atom": -1.498, "energy_above_hull_meV_per_atom": 1, "cohesive_energy_eV_per_atom": 5.21, "band_gap_eV": 0.0, "states_at_fermi_level_per_eV_per_atom": 0.36, "unenhanced_sommerfeld_coefficient_mJ_per_K2_per_mol_of_atoms": 0.85, "density_g_per_cm3": 5.64, "volume_Å3_per_atom": 28.2, "magnetic_order": "none", "formation_energy_with_spin_orbit_eV_per_atom": -1.491, "band_gap_with_spin_orbit_eV": 0.0, "states_at_fermi_level_with_spin_orbit_per_eV_per_atom": 0.36, "dimensions_of_bonding": 3, "is_polar": false, "nearest_neighbours_Å": {"Y–Si": 2.8, "Y–Te": 3.03}, "neighbours": {"Y1": "2 Si at 2.86 Å and 4 Te at 3.06 to 3.25 Å", "Y2": "1 Si at 2.80 Å and 5 Te at 3.03 to 3.28 Å", "Si": "6 Y (2 at 2.80 and 4 at 2.86 Å) [octahedron, angles 84 to 94°]", "Te1": "6 Y (2 at 3.06, 2 at 3.07 and 2 at 3.08 Å)", "Te2": "6 Y (2 at 3.04, 2 at 3.25 and 2 at 3.28 Å)", "Te3": "6 Y (2 at 3.03, 2 at 3.06 and 2 at 3.22 Å)"}, "shortest_distances_of_other_pairs_Å": {"Y–Y": 3.84}, "lowest_mixture_of_other_formulas": [{"formula": "Y6SiTe5", "space_group": "C2/m", "share_of_atoms": 0.5, "formation_energy_eV_per_atom": -1.538, "structure_is_from": "Alexandria"}, {"formula": "Y3SiTe2", "space_group": "Fddd", "share_of_atoms": 0.5, "formation_energy_eV_per_atom": -1.46, "structure_is_by_analogy": true}], "energy_above_that_mixture_meV_per_atom": 1}, "notes_on_the_results": {"notes": ["Through its 4 Te, Y1 shares edges with 5 Y, and corners with 10 Y (Y–Te–Y 80 to 177°). Through its 5 Te, Y2 shares edges with 8 Y, and corners with 9 Y (Y–Te–Y 80 to 177°). That count leaves out Si.", "Learned potentials relaxed some other structures of this formula and put them higher, and DFT didn't calculate them, so one may still be lower. The nearest are in space groups Cmmm and I4/mmm, and are estimated to lie about 5 and 50 meV per atom higher.", "The relaxed crystal is itself among the listed phases, one built by analogy with a form of Sc₄SiTe₃.", "No lower state came from starting with parallel spins."], "on_the_method": {"known_error": "On compounds with a large volume per atom in our tests, it missed measured formation enthalpies by 0.06 eV per atom and volumes by 1.7% on average. Its competing phases and elements may have used any of our builds. Put on one zero, their energies agreed within 0.13 meV per atom in nine of ten, but about one magnetic run in fifty ended in another state."}}, "run_times": {"relaxation_and_ground_state": ["The learned potential PET-MAD, first guess at the structure, which DFT may not use (16 atoms): 11 s on 4 vCPUs (Intel Xeon).", "r²SCAN+rVV10 single point, 5 runs (16 atoms): from 9 s (72 k-points, light settings) to 15 s (192 k-points) on 16 vCPUs, summing to 64 s.", "r²SCAN+rVV10 relaxation (16 atoms, 90 k-points, 5 steps): 24 s on 16 vCPUs (AMD EPYC).", "r²SCAN+rVV10 single point with band energies (16 atoms, 120 k-points, bands at 174 k-points): 26 s on 16 vCPUs (AMD EPYC).", "r²SCAN+rVV10 single point with density of states (16 atoms, 40 k-points, 320-point k-mesh for the density of states): 15 s on 16 vCPUs (AMD EPYC).", "r²SCAN+rVV10+SOC single point with density of states (16 atoms, 40 k-points, 320-point k-mesh for the density of states): 58 s on 16 vCPUs (AMD EPYC).", "Together these used 51 vCPU-minutes."]}}